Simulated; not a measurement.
{"formula": "VSb3Se8", "space_group": "R-3m", "property": "phonon spectrum", "method": {"name": "harmonic phonons by finite displacements in r²SCAN+rVV10", "program": "The DFT code for the forces and phonopy 4.13 for the interpolation, with our own scripts for the force constants and sums", "known_error": "In our tests on crystals that r²SCAN makes magnetic metals, the highest optical frequency at Γ, without any longitudinal shift, was typically 4% from the measured one and at worst 19% (12 crystals), but it gave a stable ferromagnet (hcp Co) a large imaginary mode in two programs."}, "notes": ["The force constants are from frozen waves at 4 distinct wavevectors, on a superlattice that is at least 15 Å across. The softest waves were calculated again with more k-points.", "The electrons are smeared by 0.15 eV, which weakens any anomaly that comes from the Fermi surface.", "The sums over the modes are given whether or not the crystal survives to each temperature, and leave out anharmonicity, thermal expansion, the electrons' part and the spins' part.", "The k-points can move a metal's low modes far: in our tests a denser mesh raised one by half in one metal, and made a large imaginary one real in another.", "An instability that the Fermi surface causes between the calculated wavevectors could be missed, as could a weak one to a uniform strain.", "The Debye temperature is that of a Debye spectrum with the same mean frequency, and can lie far from the usual one, which rests on the sound waves.", "The dispersion's lines are in the reciprocal axes of the conventional cell, and run from Γ up to the wave that doubles the primitive cell. A point with * is interpolated, which is least sure for the lowest branches, and can make a real mode imaginary.", "Wavevectors q are in the reciprocal axes of the conventional cell.", "The values leave out spin–orbit coupling.", "The remaining notes are on the crystal's structure and ground state.", "Without a U, r²SCAN+rVV10 can turn an insulating sulfide or selenide with moments into a metal, as r²SCAN did GaV₄S₈ in our tests, though most such metals had no gap in HSE06 either.", "r²SCAN+rVV10 can give a metal moments that are too large, or that the real one lacks, and can choose the wrong order."], "structure": {"cell": {"a": 7.594, "c": 18.544}, "sites": [["V", "3a", 0, 0, 0], ["Sb", "9e", 0.5, 0, 0], ["Se", "6c", 0, 0, 0.2431], ["Se", "18h", 0.1565, 0.8435, 0.0812]], "relaxed_in": "r²SCAN+rVV10", "starting_structure": "a calculated one from the Alexandria database"}, "values": {"has_imaginary_modes": false, "highest_frequency_cm-1": 276, "optical_frequencies_at_gamma_cm-1": [54, 54, 76, 78, 81, 81, 120, 120, 124, 129, 129, 134, 134, 136, 136, 136, 149, 150, 150, 151, 162, 162, 164, 165, 165, 179, 179, 181, 185, 227, 254, 254, 273], "frequencies_at_zone_boundary_cm-1": {"q = (0, 0, 3/2)": [22, 22, 41, 62, 62, 75, 80, 80, 86, 120, 122, 122, 131, 131, 131, 131, 139, 139, 141, 146, 150, 150, 151, 161, 161, 164, 166, 166, 180, 180, 181, 185, 226, 250, 250, 276], "q = (1/2, 0, 1/2)": [38, 41, 50, 56, 60, 65, 94, 98, 98, 108, 110, 111, 120, 131, 132, 132, 133, 139, 142, 145, 154, 155, 156, 157, 161, 168, 173, 178, 180, 184, 187, 193, 217, 237, 244, 258], "q = (0, 1/2, 1)": [40, 41, 58, 59, 64, 72, 89, 94, 95, 108, 111, 113, 122, 128, 129, 131, 132, 141, 141, 145, 153, 156, 158, 158, 160, 164, 177, 178, 182, 183, 190, 193, 213, 240, 244, 256]}, "dispersion_cm-1": {"(ζ, 0, 0)": {"ζ = 0": [0, 0, 0, 54, 54, 76, 78, 81, 81, 120, 120, 124, 129, 129, 134, 134, 136, 136, 136, 149, 150, 150, 151, 162, 162, 164, 165, 165, 179, 179, 181, 185, 227, 254, 254, 273], "ζ = 3/4*": [31, 33, 57, 57, 58, 75, 77, 86, 90, 117, 119, 123, 125, 126, 132, 133, 135, 138, 141, 143, 152, 152, 153, 161, 161, 167, 168, 170, 176, 182, 187, 196, 217, 244, 250, 266], "ζ = 3/2": [40, 41, 58, 59, 64, 72, 89, 94, 95, 108, 111, 113, 122, 128, 129, 131, 132, 141, 141, 145, 153, 156, 158, 158, 160, 164, 177, 178, 182, 183, 190, 193, 213, 240, 244, 256]}, "(ζ, ζ, 0)": {"ζ = 0": [0, 0, 0, 54, 54, 76, 78, 81, 81, 120, 120, 124, 129, 129, 134, 134, 136, 136, 136, 149, 150, 150, 151, 162, 162, 164, 165, 165, 179, 179, 181, 185, 227, 254, 254, 273], "ζ = 1/3*": [39, 43, 48, 66, 72, 76, 78, 95, 97, 102, 116, 116, 119, 120, 131, 133, 140, 141, 143, 143, 153, 155, 156, 156, 158, 171, 173, 175, 185, 186, 196, 196, 204, 242, 243, 252], "ζ = 1/2": [40, 41, 58, 59, 64, 72, 89, 94, 95, 108, 111, 113, 122, 128, 129, 131, 132, 141, 141, 145, 153, 156, 158, 158, 160, 164, 177, 178, 182, 183, 190, 193, 213, 240, 244, 256]}, "(0, 0, ζ)": {"ζ = 0": [0, 0, 0, 54, 54, 76, 78, 81, 81, 120, 120, 124, 129, 129, 134, 134, 136, 136, 136, 149, 150, 150, 151, 162, 162, 164, 165, 165, 179, 179, 181, 185, 227, 254, 254, 273], "ζ = 3/4*": [17, 17, 29, 59, 59, 76, 81, 81, 82, 122, 122, 122, 129, 129, 133, 133, 137, 137, 138, 148, 150, 150, 152, 161, 161, 163, 166, 166, 179, 179, 181, 186, 226, 252, 252, 275], "ζ = 3/2": [22, 22, 41, 62, 62, 75, 80, 80, 86, 120, 122, 122, 131, 131, 131, 131, 139, 139, 141, 146, 150, 150, 151, 161, 161, 164, 166, 166, 180, 180, 181, 185, 226, 250, 250, 276]}}, "density_of_states": {"bin_width_cm-1": 20, "percent_of_modes": [0, 4, 7, 7, 6, 8, 17, 17, 14, 8, 3, 1, 7, 1]}, "mean_frequency_cm-1": 139, "mean_frequency_by_element_cm-1": {"V": 215, "Sb": 125, "Se": 134}, "debye_temperature_of_the_mean_frequency_K": 266, "widest_gap_cm-1": 10, "branch_groups": [{"branches": 33, "range_cm-1": [0, 227], "kinetic_energy_percent": {"Se": 71, "Sb": 26}}, {"branches": 3, "range_cm-1": [237, 276], "kinetic_energy_percent": {"V": 70, "Se": 18, "Sb": 12}}], "zero_point_energy_meV_per_atom": 25.8, "vibrational_free_energy_meV_per_atom": {"50 K": 25, "100 K": 20, "200 K": -3, "298 K": -37, "600 K": -186, "1000 K": -443}, "vibrational_entropy_J_per_K_mol_atoms": {"50 K": 5.1, "100 K": 14.5, "200 K": 28.8, "298 K": 38.1, "600 K": 55.2, "1000 K": 67.8}, "isochoric_heat_capacity_J_per_K_mol_atoms": {"50 K": 9.1, "100 K": 17.8, "200 K": 22.7, "298 K": 23.9, "600 K": 24.7, "1000 K": 24.8}, "isochoric_specific_heat_at_298_K_J_per_g_K": 0.274, "mean_on_site_force_constant_N_per_m": {"V": 151, "Sb": 138, "Se": 94}, "rms_displacement_along_one_axis_at_298_K_Å": {"V": 0.102, "Sb": 0.11, "Se": 0.112}, "rms_displacement_along_one_axis_at_0_K_Å": {"V": 0.044, "Sb": 0.039, "Se": 0.044}, "rms_displacement_by_axis_at_298_K_Å": {"V": {"c": 0.131, "perpendicular to c": 0.085}, "Sb": {"c": 0.14, "perpendicular to c": 0.09}, "Se": {"c": 0.121, "perpendicular to c": 0.107}}}, "ground_state": {"method": "r²SCAN+rVV10", "program": "dft", "energy_above_hull_meV_per_atom": 8, "magnetic_order": "ferromagnetic"}, "notes_on_the_results": {"notes": ["The zone's boundary is listed only where a wave doubles the cell. The softest mode there has 58% of its kinetic energy on Se and 37% on Sb, and moves the atoms mostly perpendicular to c.", "The forces are those of its calculated ferromagnetic order at 0 K."]}, "run_times": {"this_property": ["r²SCAN+rVV10 single point, 48 runs (spin-polarised): from 25 s (12 atoms, 784 k-points) to 23 min (24 atoms, 392 k-points) on 16 vCPUs, summing to 6.5 h.", "phonopy, phonon spectrum and thermal properties from given force constants (12 atoms): 1 s on 4 vCPUs (AMD EPYC).", "phonopy, phonon density of states from given force constants (12 atoms): 2 s on 4 vCPUs (AMD EPYC).", "phonopy, phonon dispersion from given force constants (12 atoms): 3 s on 4 vCPUs (AMD EPYC).", "Together these used 104 vCPU-hours."]}}